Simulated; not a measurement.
{"formula": "NbZnAl2", "space_group": "P4/mmm", "property": "optical response and colour of a metal", "method": {"name": "r²SCAN", "program": "dft", "known_error": "In our tests on 21 metals, its reflectance near 633 nm missed the measured one by 4 percentage points in the median, but by 19 to 28 in copper, TiN and AuAl₂, and in an earlier test by 38 in VN."}, "notes": ["The spectrum is that of independent particles, without local fields or spin–orbit coupling. The free electrons' damping isn't calculated, but taken as 0.1 eV. The transitions between bands are smeared by 0.1 eV, and their lifetimes, which would smooth peaks and dips, are left out.", "A reflectance is a flat surface's at normal incidence, and the colour is that of its mirror reflection in daylight. They and ε are means over polarisations. The film is free-standing and has that mean ε, and the sunlight is AM1.5G. The sphere is far smaller than the wavelength, and a value for a range is a mean over photon energy.", "The lowest plasmon is taken as the first energy at which ε₁ rises through zero with an ε₂ under 2, or under 5 if that zero is sharp. The strongest peak of energy loss can lie far higher. Over 8 eV ε₁ often grazes zero, so the plasmon can be many eV wide, and another zero could have counted. Its energy hasn't been tested against measurement."], "values": {"unscreened_plasma_energy_of_free_electrons_eV": 5.77, "least_unscreened_plasma_energy_over_polarisations_eV": 5.59, "polarisation_of_plasmon_and_onset": "none, as they are those of the mean ε", "lowest_plasmon_eV": 17.1, "interband_onset_eV": null, "reflectance_percent": {"450 nm": 44, "550 nm": 41, "633 nm": 49, "650 nm": 50}, "permittivity_at_633_nm": {"ε1": -1.7, "ε2": 13}, "interband_ε2": {"0.5 eV": 20, "0.75 eV": 22, "1 eV": 18, "1.25 eV": 20, "1.5 eV": 20, "2 eV": 12, "3 eV": 14, "5 eV": 14}, "plasmonic_quality_−ε1/ε2_at_633_nm": 0.13, "colour_CIELAB": {"L*": 71, "a*": 6, "b*": -1, "C*": 6}, "sunlight_absorbed_by_an_opaque_piece_percent": 44, "daylight_through_a_10_nm_film_percent": 37, "width_of_hyperbolic_range_eV": 0.0, "absorption_of_a_small_sphere_in_water_um2_per_um3": {"400 to 700 nm": 16, "700 to 1350 nm": 7.3}, "mean_interband_ε2_from_800_to_2500_nm": 20}, "structure": {"cell": {"a": 3.981, "c": 3.863}, "sites": [["Nb", "1a", 0, 0, 0], ["Zn", "1c", 0.5, 0.5, 0], ["Al", "2e", 0, 0.5, 0.5]], "relaxed_in": "r²SCAN", "starting_structure": "a calculated one, made by putting other elements into a structure from the Materials Project or the Crystallography Open Database and relaxing it with the learned potential PET-OMat"}, "ground_state": {"method": "r²SCAN", "program": "dft", "energy_above_hull_meV_per_atom": 69, "magnetic_order": "none"}, "notes_on_the_results": {"notes": ["The free electrons' plasma energy is 5.77 eV (5.6 across c and 6.1 along c). The mean ε₁ first rises through zero at 2.07 eV, but with an ε₂ of 11 that is too damped to count as a plasmon. The lowest zero that is sharp, or has little loss, is the plasmon at 17.10 eV.", "Up to 8 eV, the mean ε₂ of the transitions between bands has local peaks of 21 at 1.4 eV, 14 at 2.8 eV and 15 at 5.6 eV. It is already over 1 at 0.3 eV, the lowest energy that is looked at, so no onset is given. A clear window, in which it stays under 1 just above the plasmon, is looked for only where the plasmon lies under 5 eV.", "At 633 nm, by axis, ε is 2.1 + 11i across c and −9.5 + 16i along c. Depending on the polarisation, it reflects 41% across c and 64% along c, a contrast of 23 points.", "The absorption of a small sphere of it in water has no strong, clear peak between 0.5 and 5 eV, but rises to 33 μm² per μm³ by 5 eV. The sphere's plasmon needs ε₁ near −3.5 and a small ε₂.", "From 1.76 eV to 2.34 eV, ε₁ is negative for one polarisation and positive for another, and that is the widest of several such stretches. But to count as hyperbolic it has to be larger in size than ε₂ in both, and no such range is 0.05 eV wide. Within that stretch it comes nearest at 2.15 eV, where ε is 4.6 + 11i across c and −4.5 + 10i along c."]}, "run_times": {"this_property": ["r²SCAN single point with independent-particle optics (4 atoms, 972 k-points, 42 bands, k·p interpolation between the k-points): 25 s on 4 vCPUs (AMD EPYC)."]}}